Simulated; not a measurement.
{"formula": "Ca6RhCu2", "space_group": "P2_1/c", "property": "electric field gradients and quadrupole couplings", "method": {"name": "r²SCAN", "program": "dft", "known_error": "In our tests on 74 crystals, 83 quadrupole couplings of various elements lay typically 10% from the measured ones, and within 25% four times in five, though small ones can be far off."}, "notes": ["The gradients are for atoms at rest. Vzz is the tensor's principal value of largest size. A coupling is the size of eQVzz/h, for the isotope's tabulated quadrupole moment Q (Stone, IAEA, INDC(NDS)-0833, 2021). A site's number counts its element's sites in the structure's order."], "caution": "Some of these results are doubtful; see the notes after them.", "values": {"sites": {"Ca1": {"Vzz_1e21_V_per_m2": -1.66, "asymmetry": 0.81, "isotope": "43Ca", "quadrupole_coupling_size_MHz": 1.64, "highest_NQR_line_MHz": 0.326}, "Ca2": {"Vzz_1e21_V_per_m2": -1.74, "asymmetry": 0.72, "isotope": "43Ca", "quadrupole_coupling_size_MHz": 1.72, "highest_NQR_line_MHz": 0.348}, "Ca3": {"Vzz_1e21_V_per_m2": -1.26, "asymmetry": 0.64, "isotope": "43Ca", "quadrupole_coupling_size_MHz": 1.25, "highest_NQR_line_MHz": 0.256}, "Rh": {"Vzz_1e21_V_per_m2": 2.22, "asymmetry": 0.2}, "Cu": {"Vzz_1e21_V_per_m2": 1.58, "asymmetry": 0.92, "Vzz_axis": "at 18° to its shortest bond (to Ca)", "isotope": "63Cu", "quadrupole_coupling_size_MHz": 8.41, "highest_NQR_line_MHz": 4.76}}}, "structure": {"cell": {"a": 6.87, "b": 7.742, "c": 12.275, "beta": 125.22}, "sites": [["Ca", "4e", 0.1038, 0.039, 0.2509], ["Ca", "4e", 0.2251, 0.684, 0.0647], ["Ca", "4e", 0.4045, 0.1662, 0.0684], ["Rh", "2a", 0, 0, 0], ["Cu", "4e", 0.285, 0.1232, 0.7353]], "relaxed_in": "r²SCAN", "starting_structure": "a guess, made by putting other elements into a known structure and scaling its cell"}, "ground_state": {"method": "r²SCAN", "program": "dft", "energy_above_hull_meV_per_atom": 81, "magnetic_order": "none"}, "notes_on_the_results": {"notes": ["By Löwdin's projections, Cu's d orbitals hold 9.80 electrons, and dxy + dx²−y² − (dxz + dyz)/2 − dz² is +0.01, with z along the axis of Vzz. These counts move charge from anions to cations, so they compare only between sites with like neighbours, and to about 0.03 electron. A positive imbalance makes Vzz more positive, but uneven p orbitals, which aren't counted, often outweigh it.", "At Ca1, Ca2, Ca3 and Rh, a coarser mesh of k-points may change the gradient by up to a quarter, or by 0.04 × 10²¹ V/m² where it is small.", "Where the asymmetry is near 1, Vzz's sign and axis say little."]}, "run_times": {"this_property": ["r²SCAN single point with electric field gradients, 2 runs (18 atoms): 40 s (168 k-points) and 82 s (360 k-points) on 16 vCPUs (Intel Xeon).", "r²SCAN single point (18 atoms, 168 k-points): 56 s on 16 vCPUs (Intel Xeon).", "Together these used 47 vCPU-minutes."]}}